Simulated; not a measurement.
{"formula": "Mn4NiZnN2", "space_group": "P-6m2", "property": "altermagnetism and spin splitting", "method": {"name": "r²SCAN", "program": "dft", "known_error": "Its classing of a given order agreed with a second analysis for all 137 antiferromagnets in our tests, so it is as sure as the calculated order and structure."}, "notes": ["The remaining notes are on the crystal's structure and ground state.", "r²SCAN can give a metal moments that are too large, or that the real one lacks, and can choose the wrong order.", "r²SCAN's large moments on Mn made several metals' volumes over 5% too large in our tests."], "caution": "The crystal's structure or ground state is in some doubt; see the notes after the results.", "values": {"is_altermagnet": false, "largest_spin_moment_within_a_sphere_μB": 3.2, "best_other_order_less_best_altermagnet_meV_per_magnetic_atom": -267}, "structure": {"cell": {"a": 2.857, "c": 12.874}, "sites": [["Mn", "2g", 0, 0, 0.333], ["Mn", "2h", "1/3", "2/3", 0.1486], ["Ni", "1a", 0, 0, 0], ["Zn", "1d", "1/3", "2/3", 0.5], ["N", "2i", "2/3", "1/3", 0.2447]], "relaxed_in": "r²SCAN", "starting_structure": "a calculated one from the Open Quantum Materials Database"}, "ground_state": {"method": "r²SCAN", "program": "dft", "energy_above_hull_meV_per_atom": 101, "magnetic_order": "antiferromagnetic"}, "notes_on_the_results": {"notes": ["In the calculated order, spins are opposed in 2/3 of the Mn1–Mn1 pairs at 2.86 Å and in 2/3 of the Mn2–Mn2 pairs at 2.86 Å. An element's sites are numbered as they come in the structure. The real crystal's pattern can be another.", "It isn't an altermagnet, since a translation takes one spin's atoms to the other's, which makes the two spins' bands the same at every k-point. Of the orders that were searched, the best altermagnet lies 267 meV per Mn higher. That compares the best order of each sort on the structure and k-points of the search's rougher runs, and so leaves out what each gains by relaxing.", "The remaining notes are on the crystal's structure and ground state.", "In its magnetic order, a distortion strains the crystal by up to 1.0% and shifts atoms by up to 0.06 Å, which is averaged out in the structure that is given."]}}